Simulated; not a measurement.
{"formula": "Sn", "space_group": "P6_3/mmc", "property": "orbital make-up of the electronic states", "method": {"name": "r²SCAN, with Löwdin's projections of the states", "program": "our DFT code", "known_error": "In our tests on 61 crystals, our DFT code and VASP agreed within 0.05 eV on a centre and 1 point on a share nine times in ten, but another choice of orbitals often changes a share by 10 to 60% of itself, and typically moves a centre by 0.1 eV, or by 0.3 for an early metal's d and 0.7 for a metal's p."}, "notes": ["Our DFT code projects the states on free atoms' orbitals, made orthogonal by Löwdin's method, and our own script averages over energy, so counts and shares are approximate.", "A shell's centre is the mean energy of the middle 80% of its filled states, over all its element's atoms, and its marks are the means around their 10% and 90% points. Its count includes its share of the bonds, so a formally empty shell has one too.", "Energies are from the Fermi level, and states are counted down to −17 eV. A shell may have gaps between its marks, so its centre is a mean and needn't be a level. Weight in a distant band can pull a mark far out, and the centre too.", "Densities of states are of both spins, and are converged to about 5%, except beside narrow peaks and in dips. Those at the Fermi level are averaged over about 0.1 eV, so beside a steep edge they take in its tail.", "The rest of the states lies in shells that aren't named, such as most elements' outer s, or in no orbital, as between the atoms.", "These states are calculated without spin–orbit coupling, which would split Sn 5p."], "caution": "The crystal's structure or ground state is in some doubt; see the notes after the results.", "structure": {"cell": {"a": 4.629, "c": 7.623}, "sites": [["Sn", "4f", "1/3", "2/3", 0.0629]], "relaxed_in": "r²SCAN", "starting_structure": "a calculated one from the Alexandria database"}, "values": {"filled_shells": {"Sn 5s": {"electrons_per_atom": 1.4, "centre_eV": -7.9, "lower_mark_eV": -10.1, "upper_mark_eV": -4.6}, "Sn 5p": {"electrons_per_atom": 2.6, "centre_eV": -3.03, "lower_mark_eV": -7.7, "upper_mark_eV": -1.2}}, "states_at_the_fermi_level_per_eV_per_atom": 0.02, "mean_states_per_eV_per_atom_in_ranges_from_the_fermi_level": {"−1.5 to 0 eV": 0.27, "−0.3 to 0 eV": 0.05, "0 to 0.3 eV": 0.009, "0 to 1.5 eV": 0.41}, "shares_at_the_fermi_level_percent": {"Sn 5p": 94, "Sn 5s": 5, "the rest": 1}, "states_at_the_fermi_level_per_eV_per_atom_of_its_element": {"Sn 5s": 0.001, "Sn 5p": 0.019}}, "ground_state": {"method": "r²SCAN", "program": "our DFT code", "energy_above_hull_meV_per_atom": 17, "magnetic_order": "none"}, "notes_on_the_results": {"notes": ["Within 1.5 eV of the Fermi level the density of states, per eV and atom and averaged over about 0.1 eV, is highest (0.78) at +1.15 eV. Within 1.5 eV of the Fermi level it is lowest (0.007) at +0.10 eV.", "The remaining notes are on the crystal's structure and ground state.", "Another structure of this formula, a measured one (COD 9008568) in space group Fd-3m, lies 17 meV per atom below the crystal.", "The ground state's bands, in r²SCAN, touch or overlap only slightly, and that functional can close a real gap."]}, "run_times": {"this_property": ["Our DFT code, r²SCAN single point with density of states (4 atoms, 196 k-points, 2,304-point k-mesh for the density of states): 15 s on 4 vCPUs (AMD EPYC)."]}}